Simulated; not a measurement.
{"formula": "Ag5Cu2F12", "space_group": "Cm", "property": "altermagnetism and spin splitting", "method": {"name": "r²SCAN+U (U = 3 eV on Cu)", "program": "dft", "known_error": "Its classing of a given order agreed with a second analysis for all 137 antiferromagnets in our tests, so it is as sure as the calculated order and structure."}, "notes": ["These values belong to the calculated collinear order, which may well not be the real one, and another order would have others.", "The remaining notes are on the crystal's structure and ground state.", "r²SCAN+U can choose the wrong magnetic order, or give one to a crystal that really has none.", "With a U, an order of the d orbitals can distort a crystal far more than it really does."], "caution": "The crystal's structure or ground state is in some doubt; see the notes after the results.", "values": {"is_altermagnet": false, "largest_spin_moment_within_a_sphere_μB": 0.8}, "structure": {"cell": {"a": 12.241, "b": 6.148, "c": 7.079, "beta": 106.87}, "sites": [["Ag", "2a", 0, 0, 0], ["Ag", "2a", 0.0112, 0, 0.5531], ["Ag", "2a", 0.3162, 0, 0.6824], ["Ag", "2a", 0.6128, 0, 0.3611], ["Ag", "2a", 0.6254, 0, 0.8115], ["Cu", "4b", 0.3118, 0.2451, 0.1768], ["F", "2a", 0.3133, 0, 0.3835], ["F", "2a", 0.3182, 0, 0.9911], ["F", "2a", 0.8082, 0, 0.3499], ["F", "2a", 0.8138, 0, 0.9463], ["F", "4b", 0.1523, 0.252, 0.0839], ["F", "4b", 0.1768, 0.2345, 0.6049], ["F", "4b", 0.4567, 0.2317, 0.735], ["F", "4b", 0.4719, 0.264, 0.259]], "relaxed_in": "r²SCAN+U (U = 3 eV on Cu)", "starting_structure": "a calculated one from the Alexandria database"}, "ground_state": {"method": "r²SCAN+U", "program": "dft", "energy_above_hull_meV_per_atom": 42, "magnetic_order": "antiferromagnetic"}, "notes_on_the_results": {"notes": ["In the calculated order, spins are parallel out to 3.13 Å, and opposed in all of the Ag3–Cu pairs at 3.82 Å and in none at 3.87 Å. That leaves out the Ag atoms with smaller moments. An element's sites are numbered as they come in the structure. The real crystal's pattern can be another.", "It isn't an altermagnet, since a translation takes one spin's atoms to the other's, which makes the two spins' bands the same at every k-point. None of the orders that were searched is one.", "The remaining notes are on the crystal's structure and ground state.", "The crystal's relaxation began in space group C2/m with 19 atoms in the primitive cell, and didn't keep that symmetry.", "Started from a learned potential's guess instead, DFT relaxes the crystal into another form, with space group P-1 and 13.71 Å³ per atom, which is 9 meV per atom lower, and which the energy above the hull doesn't count.", "Against the structure on which the magnetic orders were first compared, the lowest one's relaxation shifts atoms by up to 0.22 Å.", "The crystal comes out as a metal with its U, which suits insulators: a U favours moments, and an order of charges or orbitals that would open a gap can be missed."]}}